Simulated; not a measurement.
{"formula": "NaNi(SO4)F·2H2O", "space_group": "P2_1/m", "property": "lattice thermal conductivity", "of": {"temperature_K": 300}, "method": {"name": "the phonons' Boltzmann equation with three-phonon, four-phonon and isotope scattering but none by spins, and wave-like tunnelling between branches, on forces from r²SCAN+U", "program": "The DFT code, phono3py 4.13 and FourPhonon 1.3, with our own scripts for the force constants", "known_error": "In our tests near 300 K, some in PBEsol, crystals that were too anharmonic for this method or had imaginary modes came out at 0.3 to 4 times the measured value."}, "notes": ["The crystal is taken as perfectly ordered, and any mixing of its elements on one kind of site, as in a solid solution, would usually lower the conductivity, and greatly if their masses differ widely.", "The forces are those of the antiferromagnetic state that was calculated, at 0 K. Heat that the spins carry is left out, and so is their scattering of phonons. That scattering would lower the lattice's part, above all where the spins are disordered. In our test at 300 K, MnF₂, MnO and MnTe, and NiO and Fe₂O₃ with a U, came out at 0.7 to 1.4 times their measured conductivities, but Cr₂O₃ at 3.4 times.", "An element's sites are numbered in the order in which the structure lists them.", "Wavevectors q are in the reciprocal axes of the conventional cell.", "The remaining notes are on the crystal's structure and ground state.", "In our tests on oxides of divalent Mn or Ni, the gap in r²SCAN with a U was mostly too narrow, by up to 1.8 eV.", "r²SCAN+U can choose the wrong magnetic order, or give one to a crystal that really has none."], "caution": "Some of these results are doubtful; see the notes after them.", "structure": {"cell": {"a": 5.662, "b": 7.239, "c": 7.125, "beta": 114.01}, "sites": [["Na", "2e", 0.3818, 0.25, 0.8109], ["Ni", "2a", 0, 0, 0], ["H", "4f", 0.2922, 0.5915, 0.375], ["H", "4f", 0.42, 0.0722, 0.3058], ["S", "2e", 0.8546, 0.25, 0.304], ["O", "2e", 0.1214, 0.25, 0.4551], ["O", "2e", 0.6715, 0.25, 0.4089], ["O", "4f", 0.2062, 0.5827, 0.8296], ["O", "4f", 0.3288, 0.5454, 0.2609], ["F", "2e", 0.1352, 0.25, 0.9867]], "relaxed_in": "r²SCAN+U (U = 2.4 eV on Ni)", "starting_structure": "a calculated one from the Materials Project"}, "values": {"conductivity_W_per_m_K": null}, "ground_state": {"method": "r²SCAN+U", "program": "dft", "energy_above_hull_meV_per_atom": 0, "magnetic_order": "antiferromagnetic"}, "notes_on_the_results": {"notes": ["The conductivity isn't settled, since the calculation gives its phonons a mean width of 11.7% of their frequencies, which is too wide for the method, whose limit is 8%. That width may be the method's error, since the crystal has stiff bonds, with phonons up to 3621 cm⁻¹, and where such bonds swing, as in a molecular ion, this method can overstate four-phonon scattering. Without four-phonon scattering, whose calculated rates are unsure once they are so high, the mean width would be 3.8%. The fitted force constants give no imaginary phonon.", "The solution itself came to 1.28 W/(m K), as a mean over directions. That and the figures below may be far off, and count as no values. In our tests, crystals that were too anharmonic mostly came out at 0.4 to 0.9 times their measured conductivities, but CuI at 4 times. The force constants were fitted to the forces in 70 randomly displaced supercells, with Born charges found by perturbation theory with PBEsol+U, on the crystal as relaxed in that, with a U of 6.2 eV on Ni.", "By direction, the solution came to 1.16 W/(m K) along a, 1.44 along b and 1.36 along c, and its principal values are 1.02, 1.39 and 1.44. The lowest lies 14° from the normal to b and c.", "The heat capacity is 2.58 MJ/(m³ K). In displacements as large as classical thermal motion's, the cubic forces are 16% of the harmonic ones. The strongest bonds set that figure, which says little of a loosely held atom. Over all the modes, most of which carry little heat, the phonons' widths are on average 11.7% of their frequencies, and would be 3.8% without four-phonon scattering. Four-phonon collisions make 34% of the scattering of those that carry the heat.", "Half of the heat is carried by phonons below 57 cm⁻¹, and nine tenths below 254, in a spectrum that reaches 3621 and whose widest gap runs from 1704 to 3444. Half is carried by free paths of over 4.2 nm, in modes that hold 0.93% of the heat capacity. Half is carried by phonons that are faster than 2.4 km/s, and half by those that live longer than 1.7 ps. These medians follow whichever modes still carry the heat, so more scattering can raise them.", "By frequency, in steps of 50 cm⁻¹ from zero, the shares of the heat are 36, 33, 8, 6, 6, 4 and 2%, with 5% above 350. By branch, counted from the lowest at each wavevector, the first 6 carry 18, 29, 14, 2, 4 and 2%, and the other 78 together 31%.", "These are the 8 modes with the largest shares of the heat on this mesh of 175 wavevectors, each with its number of equivalent wavevectors, its frequency, speed and lifetime, and their joint share: branch 2 at q = (0, 0, 1/5), ×2, 29 cm⁻¹, 2.8 km/s, 12 ps, 4.8%; branch 2 at q = (1/7, 0, 2/35), ×2, 33 cm⁻¹, 3.0 km/s, 9.0 ps, 4.2%; branch 3 at q = (0, 0, 1/5), ×2, 52 cm⁻¹, 4.6 km/s, 3.7 ps, 4.0%; branch 2 at q = (1/7, 1/5, −1/7), ×4, 39 cm⁻¹, 2.9 km/s, 5.3 ps, 3.7%; branch 1 at q = (0, 0, 1/5), ×2, 26 cm⁻¹, 2.7 km/s, 9.7 ps, 3.6%; branch 3 at q = (1/7, 0, −1/7), ×2, 53 cm⁻¹, 5.4 km/s, 2.4 ps, 3.2%; branch 2 at q = (1/7, 1/5, 2/35), ×4, 44 cm⁻¹, 3.0 km/s, 4.2 ps, 3.1%; branch 2 at q = (0, 1/5, 0), ×2, 32 cm⁻¹, 3.4 km/s, 5.1 ps, 3.0%. The modes nearest Γ also stand for the longer waves that the mesh misses, so their shares, and those of the lowest frequencies, depend on the mesh. The four-phonon rates are sampled at random, so the lifetime and share of a mode that is scattered mostly that way can be far off.", "It would be 51% higher without four-phonon scattering, the same with one isotope of each element, and the same by relaxation times. Tunnelling between modes gives 49% of it, or 0.63 W/(m K), which is left out of the shares of the heat above. Our own correction for the longest sound waves, which phono3py's mesh samples poorly, gives 9% of the conductivity. In grains of 100 nm, whose walls scatter every phonon, it is 1.22 W/(m K), or 95% as much. That includes 0.63 W/(m K) of tunnelling, which was calculated again with the walls' scattering added to the modes' widths. Of the heat in those grains, tunnelling aside, half is carried below 65 cm⁻¹ and nine tenths below 262, and the lowest three branches carry 57%. With tunnelling, the conductivity within such a grain is 1.10 W/(m K) along a, 1.41 along b and 1.28 along c. Tunnelling isn't calculated again for the mean values without four-phonon scattering and with one isotope of each element, but is held at 0.63 W/(m K).", "By the fitted force constants, the lowest optical mode at Γ is 63 cm⁻¹, with 70% of its kinetic energy on O (42% on O3 and 15% on O1) and 27% on Na; and the lowest mode of the waves that double the cell, at q = (1/2, 0, 0), is 46 cm⁻¹, with 63% of its kinetic energy on O (39% on O3 and 12% on O1) and 35% on Na. A mode can be low because its atoms are heavy, so these shares needn't show which atom is held most loosely.", "At 300 K its phonons are strongly damped. Heat then also shifts their frequencies, which is left out, and can change the value by a third or more. The widths and the four-phonon share may be too high, and the conductivity too low, since the crystal has stiff bonds, with phonons up to 3621 cm⁻¹, and where such bonds swing, as in a molecular ion, this method can overstate four-phonon scattering. Hydrogen's zero-point motion is large, and its effect on the force constants is left out. In our test, r²SCAN gave LiH 1.5 times its measured conductivity, and NaH 3 times a pressed pellet's.", "A separate calculation of its harmonic spectrum, by frozen waves, found no imaginary mode at its own wavevectors."]}, "run_times": {"this_property": ["Drawing of randomly displaced supercells: 4 s on 4 vCPUs (AMD EPYC).", "r²SCAN+U single point, 74 runs (spin-polarised): from 10 s (84 atoms, 4 k-points) to 53 s (140 atoms, 2×2×2 k-mesh) on 16 vCPUs, summing to 32 min.", "PBEsol+U single point, 2 runs (28 atoms, spin-polarised): 8 s (40 k-points) and 24 s (160 k-points) on 16 vCPUs (AMD EPYC).", "PBEsol+U relaxation (28 atoms, 40 k-points, spin-polarised, 8 steps): 23 s on 16 vCPUs (AMD EPYC).", "PBEsol+U single point with band energies, 2 runs (28 atoms, 160 k-points, spin-polarised): 30 s (bands at 44 k-points) and 34 s (bands at 103 k-points) on 16 vCPUs (AMD EPYC).", "PBEsol+U DFPT permittivity and Born charges with their ground state (28 atoms, 40 k-points, further k-points of its own for the field's response, spin-polarised): 49 s on 16 vCPUs (AMD EPYC).", "phono3py and FourPhonon, phonon Boltzmann transport with three-phonon scattering and randomly sampled four-phonon processes, after a fit of force constants to given forces (28 atoms, 175 three-phonon q-points): 12 min on 16 vCPUs (AMD EPYC).", "Together these used 12 vCPU-hours."]}}